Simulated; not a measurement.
{"formula": "La3Ag2Ga3", "space_group": "Cmcm", "property": "electric field gradients and quadrupole couplings", "method": {"name": "r²SCAN", "program": "dft", "known_error": "In our tests on 74 crystals, 83 quadrupole couplings of various elements lay typically 10% from the measured ones, and within 25% four times in five, though small ones can be far off."}, "notes": ["The gradients are for atoms at rest. Vzz is the tensor's principal value of largest size. A coupling is the size of eQVzz/h, for the isotope's tabulated quadrupole moment Q (Stone, IAEA, INDC(NDS)-0833, 2021). A site's number counts its element's sites in the structure's order."], "caution": "Some of these results are doubtful; see the notes after them.", "structure": {"cell": {"a": 4.685, "b": 10.855, "c": 15.665}, "sites": [["La", "4c", 0, 0.1175, 0.25], ["La", "8f", 0, 0.388, 0.1062], ["Ag", "8f", 0, 0.3113, 0.5998], ["Ga", "4c", 0, 0.8268, 0.25], ["Ga", "8f", 0, 0.1007, 0.0403]], "relaxed_in": "r²SCAN", "starting_structure": "a calculated one from the Alexandria database"}, "values": {"sites": {"La1": {"Vzz_1e21_V_per_m2": -7.23, "asymmetry": 0.55, "isotope": "139La", "quadrupole_coupling_size_MHz": 36.0, "highest_NQR_line_MHz": 7.47}, "La2": {"Vzz_1e21_V_per_m2": 7.6, "asymmetry": 0.47, "isotope": "139La", "quadrupole_coupling_size_MHz": 37.8, "highest_NQR_line_MHz": 7.92}, "Ag": {"Vzz_1e21_V_per_m2": 9.68, "asymmetry": 0.28}, "Ga1": {"Vzz_1e21_V_per_m2": -3.3, "asymmetry": 0.25, "Vzz_axis": "along a", "isotope": "69Ga", "quadrupole_coupling_size_MHz": 13.7, "highest_NQR_line_MHz": 6.9}, "Ga2": {"Vzz_1e21_V_per_m2": 4.75, "asymmetry": 0.34, "Vzz_axis": "at 73° to its shortest bond (to Ga)", "isotope": "69Ga", "quadrupole_coupling_size_MHz": 19.6, "highest_NQR_line_MHz": 10.0}}}, "ground_state": {"method": "r²SCAN", "program": "dft", "energy_above_hull_meV_per_atom": 37, "magnetic_order": "none"}, "notes_on_the_results": {"notes": ["By Löwdin's projections, Ga1's p orbital along the axis of Vzz holds 0.89 electrons, and the two across it 0.84 each on average; Ga2's p orbital along the axis of Vzz holds 0.80 electrons, and the two across it 0.85 each on average. These counts move charge from anions to cations, so they compare only between sites with like neighbours, and to about 0.03 electron. In our tests an imbalance of under 0.2 electron followed the gradient poorly.", "At La1, La2 and Ag, a coarser mesh of k-points may change the gradient by up to a quarter, or by 0.04 × 10²¹ V/m² where it is small."]}, "run_times": {"this_property": ["r²SCAN single point with electric field gradients, 2 runs (16 atoms): 25 s (480 k-points) and 35 s (288 k-points) on 16 vCPUs.", "r²SCAN single point (16 atoms, 288 k-points): 33 s on 16 vCPUs (AMD EPYC).", "Together these used 25 vCPU-minutes."]}}